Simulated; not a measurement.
{"formula": "CeCoCl6", "space_group": "P-1", "property": "magnetic ground state among collinear orders", "method": {"name": "r²SCAN+U+rVV10 (U = 2.3 eV on Co)", "program": "dft", "known_error": "On oxides and halides with a U in our tests, it told rightly whether a magnet has a net moment or is an antiferromagnet in 158 of 184, missed measured ordered moments by 0.3 μB on average, and gave an order to 10 of 11 that really have none."}, "notes": ["The moments are spins alone, and a site's is that within a sphere whose radius is about 0.4 of its atom's shortest bond.", "A label such as Cl1 counts that element's sites, in the structure's order.", "The crystal's structure is within 0.1 Å of space group C2/m.", "In our tests on five chlorides and bromides, the gap in r²SCAN with a U was up to 1.5 eV too narrow.", "With a U, an order of the d orbitals can distort a crystal far more than it really does."], "caution": "Some of these results are doubtful; see the notes after them.", "structure": {"cell": {"a": 6.265, "b": 6.28, "c": 6.286, "alpha": 98.84, "beta": 98.6, "gamma": 119.68}, "sites": [["Ce", "1a", 0, 0, 0], ["Co", "1h", 0.5, 0.5, 0.5], ["Cl", "2i", 0.1128, 0.4313, 0.2646], ["Cl", "2i", 0.2544, 0.2514, 0.7396], ["Cl", "2i", 0.4303, 0.1119, 0.2657]], "relaxed_in": "r²SCAN+U+rVV10 (U = 2.3 eV on Co)", "starting_structure": "a calculated one from the Alexandria database"}, "values": {"magnetic_order": "antiferromagnetic", "kind_of_order_is_decided_in_this_method": true, "net_moment_μB_per_formula_unit": 0.0, "site_moments_μB": {"Ce": [0.04, -0.04], "Co": [2.67, -2.67], "Cl1": [0.04, -0.04], "Cl3": [0.04, -0.04]}, "list_of_orders": [{"order": "the ground state's order (spins opposed in 2/3 of the Co–Co pairs at 6.28 Å and all at 6.30 Å)", "energy_meV_per_magnetic_atom": -0.4}, {"order": "spins opposed in 1/3 of the Co–Co pairs at 6.28 Å and all at 6.30 Å", "energy_meV_per_magnetic_atom": -0.3}, {"order": "spins opposed in 1/3 of the Co–Co pairs at 6.28 Å and none at 6.30 Å", "energy_meV_per_magnetic_atom": -0.2}, {"order": "spins opposed in 2/3 of the Co–Co pairs at 6.28 Å and none at 6.30 Å", "energy_meV_per_magnetic_atom": -0.2}, {"order": "spins opposed in all of the Co–Co pairs at 6.28 Å and none at 6.30 Å", "energy_meV_per_magnetic_atom": -0.2}, {"order": "parallel spins", "energy_meV_per_magnetic_atom": 0}]}, "ground_state": {"method": "r²SCAN+U+rVV10", "program": "dft", "energy_above_hull_meV_per_atom": 61}, "notes_on_the_results": {"notes": ["By their coarse meshes of k-points, the list's energies can be several meV off.", "The lowest orders that were compared lie within 1 meV per magnetic atom of each other, so in this method the crystal would order only below about 10 K, if at all, unless other pairs of spins couple more strongly.", "The crystal's relaxation began in space group C2/m with 8 atoms in the primitive cell, and didn't keep that symmetry.", "Spins are opposed in all of the Co–Co pairs at 6.27 Å and in half at 6.28 Å. The spins form alternating (1 0 −1) layers, 4.6 Å apart. With its spins parallel, the net moment is 3.00 μB per formula unit, which counts the spin outside the spheres too.", "This is the lowest state found from 11 collinear starts. The list's distances and energies, per Co, are from rougher runs with fewer k-points, on the structure relaxed from parallel spins. With the two compared states relaxed and with the full k-points, this state lies 0.6 meV per Co below parallel spins. The list leaves out the state without moments, which lies at +2203.", "The electrons with a U may settle in several states, and this is the lowest that a search found in this cell. The orbitals with a U have less symmetry than the starting structure, and the atoms were free to follow."]}}